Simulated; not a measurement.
{"formula": "Fe7Al", "space_group": "Fm-3m", "property": "magnetic moments under pressure", "method": {"name": "r²SCAN, from cells of slightly less and more volume with the shape and atoms relaxed, at 0 K", "program": "dft", "known_error": "In our tests of r²SCAN on three strongly magnetic metals, the net moment's fall with pressure was within 12% of the measured one in two of them, but three times too small in YFe₂, and in 29 crystals whose d ln m/d ln V was 1 or more, another meta-GGA found no magnetic order in half, and typically differed by a factor of two in the rest."}, "notes": ["The remaining notes are on the crystal's structure and ground state.", "r²SCAN puts the magnetic metals Cr, Fe and Co too low in energy beside many of their compounds, so one that has been made can seem unstable, most of all where that element is among its competing phases.", "r²SCAN can give a metal moments that are too large, or that the real one lacks, and can choose the wrong order."], "caution": "Some of these results are doubtful; see the notes after them.", "values": {"log_moment_slope_with_log_volume": 0.48, "hydrostatic_bulk_modulus_GPa": 165}, "structure": {"cell": {"a": 7.304}, "sites": [["Fe", "4a", 0, 0, 0], ["Fe", "24d", 0, 0.25, 0.25], ["Al", "4b", 0.5, 0.5, 0.5]], "relaxed_in": "r²SCAN", "starting_structure": "a calculated one from the Alexandria database"}, "ground_state": {"method": "r²SCAN", "program": "dft", "energy_above_hull_meV_per_atom": 80, "magnetic_order": "ferromagnetic"}, "notes_on_the_results": {"notes": ["With 2% less and more volume (steps of 0.02 in ln V), and the shape and atoms relaxed, in the same magnetic order, the pressure changes by +3.49 and −3.12 GPa, which is a bulk modulus of 165 GPa.", "The integral of the spin density's size, which is 2.60 μB per atom, changes by −0.94% when squeezed and by +1.00% when stretched, so d ln m/d ln V is 0.48. The net moment changes by −0.136 and +0.153 μB per formula unit.", "In this method a strain lowers the structure's energy, so it is mechanically unstable, and these results are for it with its symmetry kept.", "The remaining notes are on the crystal's structure and ground state.", "Another structure of this formula, one from Alexandria in space group I4/mmm, lies 75 meV per atom below the crystal."]}, "run_times": {"this_property": ["r²SCAN relaxation in a fixed cell, 3 runs (8 atoms, 1,024 k-points, spin-polarised, 1 step): 5 to 11 s each on 16 vCPUs, summing to 24 s."]}}